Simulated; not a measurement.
{"formula": "Sr3YTe4", "space_group": "Cmmm", "property": "electric field gradients and quadrupole couplings", "method": {"name": "r²SCAN+rVV10", "program": "dft", "known_error": "In our tests on 74 crystals, 83 quadrupole couplings of various elements lay typically 10% from the measured ones, and within 25% four times in five, though small ones can be far off."}, "notes": ["The gradients are for atoms at rest. Vzz is the tensor's principal value of largest size. A coupling is the size of eQVzz/h, for the isotope's tabulated quadrupole moment Q (Stone, IAEA, INDC(NDS)-0833, 2021). A site's number counts its element's sites in the structure's order.", "Spin–orbit coupling is left out, which can move the gradients at and beside Te. In our tests it moved some heavy elements' by next to nothing, and Bi's in Bi₂Se₃ by over half."], "caution": "Some of these results are doubtful; see the notes after them.", "structure": {"cell": {"a": 9.241, "b": 13.005, "c": 4.577}, "sites": [["Sr", "2a", 0, 0, 0], ["Sr", "4f", 0.25, 0.25, 0.5], ["Y", "2b", 0.5, 0, 0], ["Te", "4h", 0.2641, 0, 0.5], ["Te", "4i", 0, 0.2579, 0]], "relaxed_in": "r²SCAN+rVV10", "starting_structure": "a calculated one from the Alexandria database"}, "values": {"sites": {"Sr1": {"Vzz_1e21_V_per_m2": 0.3, "asymmetry": 0.5, "Vzz_axis": "along c", "isotope": "87Sr", "quadrupole_coupling_size_MHz": 2.21, "highest_NQR_line_MHz": 0.361}, "Sr2": {"Vzz_1e21_V_per_m2": 0.53, "asymmetry": 0.67, "Vzz_axis": "at 28° to its shortest bond (to Te)", "isotope": "87Sr", "quadrupole_coupling_size_MHz": 3.9, "highest_NQR_line_MHz": 0.626}, "Y": {"Vzz_1e21_V_per_m2": null}, "Te1": {"Vzz_1e21_V_per_m2": -7.24, "asymmetry": 0.1}, "Te2": {"Vzz_1e21_V_per_m2": 7.46, "asymmetry": 0.07}}}, "ground_state": {"method": "r²SCAN+rVV10", "program": "dft", "energy_above_hull_meV_per_atom": 39, "magnetic_order": "none"}, "notes_on_the_results": {"notes": ["In 10²¹ V/m², Vzz comes out as −0.24 (asymmetry 0.69) at Y. That isn't given as a value, since it changes much with the k-points.", "At Sr1, a coarser mesh of k-points changes the gradient by 19%.", "At Te1 and Te2, a coarser mesh of k-points may change the gradient by up to a quarter, or by 0.04 × 10²¹ V/m² where it is small."]}, "run_times": {"this_property": ["r²SCAN+rVV10 single point with electric field gradients, 2 runs (8 atoms): 14 s (704 k-points) and 24 s (1,458 k-points) on 16 vCPUs (AMD EPYC)."]}}